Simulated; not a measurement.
{"formula": "Ag2InGaTe4", "space_group": "I-4", "property": "point defect", "of": {"defect": "Eu on Ag's site", "site": ["Ag", "2c", 0, 0.5, 0.25]}, "method": {"name": "HSE06 supercell at one k-point, with the atoms held where r²SCAN+rVV10 left them after a search in PBEsol, and corrected for its size", "program": "VASP 6.6.1, with our DFT code for the band gap and the permittivities, and pydefect 0.10.1 for the correction", "known_error": "Levels of a 4f shell weren't checked against measurement, but in r²SCAN Eu's lay 1.1 and 2.9 eV nearer the valence band, in two crystals, than an empirical model of spectra puts them."}, "notes": ["Charges from +2 to 0 were calculated, in a supercell of 48 atoms whose images lie 11.9 Å apart. There, at one mean-value k-point, away from Γ, VASP relaxed eleven defect structures with PBEsol, and then, with r²SCAN+rVV10, the best at each charge that the defect held. A relaxation stops, often at its first step in the second functional, once it is predicted to gain under 4 meV more in the first or 8 meV in the second, and that gain is counted. One that runs out of steps may have up to 50 meV left. The size correction (after Kumagai and Oba) uses a static permittivity of 11.9 to 12.5 by axis. Of two sites it is on the one that is lowest at a charge of +2, by 0.14 eV in PBEsol. Its other charges were started only there, and on another site its levels may differ.", "Where Eu has a partly filled d or f shell, its levels are less sure, since its structures and spins come from semilocal functionals, and a hybrid too can misplace such a shell. Spin–orbit coupling is left out, though it is strong in the f shell of Eu.", "Each charge's spin was set by Hund's rule. Only the nearest neighbours are listed, so longer bonds may be left out.", "The remaining notes are on the crystal's structure and ground state.", "r²SCAN+rVV10 puts Cu's and Ag's filled d levels too high, so such a compound's gap is typically 0.6 to 1.1 eV too narrow, and can close.", "With spin–orbit coupling a gap in r²SCAN+rVV10 is usually too narrow, so it needn't be nearer the real one than the gap without."], "caution": "Some of these results are doubtful; see the notes after them.", "structure": {"cell": {"a": 6.398, "c": 12.418}, "sites": [["Ag", "2a", 0, 0, 0], ["Ag", "2c", 0, 0.5, 0.25], ["In", "2b", 0, 0, 0.5], ["Ga", "2d", 0, 0.5, 0.75], ["Te", "8g", 0.2373, 0.2573, 0.8697]], "relaxed_in": "r²SCAN+rVV10", "starting_structure": "a calculated one from the Materials Project"}, "values": {"host_band_gap_eV": 1.13, "stable_charges": [1, 0], "further_charges_may_be_stable": true, "transition_levels": [{"charges": "+1/0", "above_valence_band_eV": null, "below_conduction_band_eV": null}]}, "ground_state": {"method": "r²SCAN+rVV10", "program": "our DFT code", "energy_above_hull_meV_per_atom": 2, "magnetic_order": "none"}, "notes_on_the_results": {"notes": ["VASP then ran HSE06 on three of the defect's structures and on the perfect cell, with the atoms held. Those are the states that were stable in r²SCAN or might become so, with any other spin that lay lowest in PBEsol but that neither of the two could hold, and the hybrid hasn't tested any other charge. The valence-band top is the perfect cell's highest level, moved by r²SCAN's step from its k-point to the true top, and the gap of 1.1 eV is HSE06's by our DFT code. These values leave out spin–orbit coupling, which narrows the ground state's gap by 0.19 eV.", "As the Fermi level rises through the gap, the defect's charge goes from +1 to 0. (+1/0) isn't settled: at a charge of 0, a further electron may well be held like the one before it, but this method can't show by how much. It isn't known whether the defect can turn negative.", "Counting from the valence-band top, the study from r²SCAN+rVV10's energies, in the same gap, has (+1/0) not settled.", "At a charge of +1, with seven unpaired electrons and 99% of the atoms' spin on one Eu, it has 4 Te at 3.07 to 3.10 Å, where Ag had 4 Te at 2.78 Å.", "In HSE06 some of the charge is in a band at a charge of +2 and 0, so those are left out.", "These further numbers aren't settled. A state at a charge of 0 isn't counted, since some of the charge is in a band. If it is counted, then by HSE06's own states, at +2, +1 and 0, (+1/0) lies 0.58 eV inside the conduction band. The energy of so spread an electron depends on the cell. At its one k-point, the perfect crystal's lowest empty level lies 0.81 eV above the conduction-band bottom, and the electron gains up to 0.09 eV by exchange with itself."]}, "run_times": {"this_property": ["Our DFT code, r²SCAN single point, 2 runs (8 atoms): 10 s (36 k-points) and 18 s (144 k-points) on 4 vCPUs (AMD EPYC).", "Our DFT code, r²SCAN single point with band energies, 3 runs (8 atoms): from 9 s (75 k-points, bands at 4 k-points) to 27 s (5×5×5 k-mesh, bands at 80 k-points) on 4 vCPUs (AMD EPYC), summing to 49 s.", "Our DFT code, HSE06 single point, 2 runs (8 atoms, 75 k-points): 35 to 38 s each on 16 vCPUs (AMD EPYC).", "Our DFT code, r²SCAN DFPT Γ-point phonons, permittivity and Born charges with their ground state (8 atoms, 144 k-points, further k-points of its own for the field's response): 1.9 min on 16 vCPUs (AMD EPYC).", "pydefect, finite-size charge corrections, 10 runs: 2 to 3 s each on 4 vCPUs (AMD EPYC), summing to 28 s.", "Its runs, timed or not, include those on the perfect crystal, and the semilocal search for the defect's structures."]}}